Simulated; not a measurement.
{"formula": "BaPdZn3", "space_group": "Pm-3m", "property": "relaxed structure and formation energy", "method": {"name": "r²SCAN", "program": "dft", "known_error": "On alloys and other crystals with few anions or none in our tests, it missed measured formation enthalpies by 0.05 eV per atom and volumes by 1.5% on average. Its competing phases and elements may have used any of our builds. Put on one zero, their energies agreed within 0.13 meV per atom in nine of ten, but about one magnetic run in fifty ended in another state."}, "notes": ["A learned potential took the relaxation's first steps, and DFT finished it. No distortion of lower symmetry was looked for, except any that an order of spins or orbitals brings, so the crystal may be unstable against one.", "The hull is built from a list of measured and predicted phases of these elements, in the same method. Most of those were relaxed by a learned potential and then loosely by DFT, which in a few left the potential's cell as it was.", "In our tests the cohesive energies of 22 transition metals missed by 0.4 eV per atom on average, and a compound carries its elements' errors in proportion.", "The states at the Fermi level are averaged over about 0.1 eV.", "The formation energy is relative to bcc Ba, fcc Pd (ferromagnetic in r²SCAN, unlike the real metal; the moments lower that metal by about 10 meV per Pd atom) and hcp Zn.", "Our list of phases has no other structure of this formula, so none was compared."], "structure": {"cell": {"a": 4.891}, "sites": [["Ba", "1a", 0, 0, 0], ["Pd", "1b", 0.5, 0.5, 0.5], ["Zn", "3c", 0, 0.5, 0.5]], "relaxed_in": "r²SCAN", "before_relaxation": {"source": "a calculated one from the Alexandria database", "space_group": "Pm-3m", "cell": {"a": 4.951}, "sites": [["Ba", "1a", 0, 0, 0], ["Pd", "1b", 0.5, 0.5, 0.5], ["Zn", "3c", 0, 0.5, 0.5]]}}, "values": {"formation_energy_eV_per_atom": -0.351, "energy_above_hull_meV_per_atom": 74, "cohesive_energy_eV_per_atom": 2.46, "band_gap_eV": 0.0, "states_at_fermi_level_per_eV_per_atom": 0.37, "unenhanced_sommerfeld_coefficient_mJ_per_K2_per_mol_of_atoms": 0.86, "density_g_per_cm3": 6.24, "volume_Å3_per_atom": 23.4, "magnetic_order": "none", "dimensions_of_bonding": 3, "is_polar": false, "nearest_neighbours_Å": {"Pd–Zn": 2.45, "Ba–Zn": 3.46}, "neighbours": {"Ba": "12 Zn at 3.46 Å [cuboctahedron]", "Pd": "6 Zn at 2.45 Å [octahedron]", "Zn": "2 Pd at 2.45 Å (180° apart), 4 Ba at 3.46 Å and 8 Zn at 3.46 Å"}, "lowest_mixture_of_other_formulas": [{"formula": "BaPdZn2", "space_group": "Cmcm", "share_of_atoms": 0.4, "formation_energy_eV_per_atom": -0.471, "structure_is_from": "OQMD"}, {"formula": "BaZn5", "space_group": "Cmcm", "share_of_atoms": 0.3, "formation_energy_eV_per_atom": -0.26, "structure_is_from": "the Materials Project"}, {"formula": "BaPd2Zn3", "space_group": "Cmcm", "share_of_atoms": 0.3, "formation_energy_eV_per_atom": -0.529, "structure_is_from": "OQMD"}], "energy_above_that_mixture_meV_per_atom": 74}, "notes_on_the_results": {"notes": ["No lower state came from starting with parallel spins."]}, "run_times": {"relaxation_and_ground_state": ["The learned potential PET-MAD, first guess at the structure, which DFT may not use (5 atoms): 11 s on 4 vCPUs (Intel Xeon).", "r²SCAN single point, 5 runs (5 atoms): from 3 s (7×7×7 k-mesh, light settings) to 12 s (7×7×7 k-mesh, spin-polarised, light settings) on 4 vCPUs (Intel Xeon), summing to 33 s.", "r²SCAN relaxation, 2 runs (5 atoms): 5 s (500 k-points, 2 steps) and 11 s (256 k-points, 4 steps) on 4 vCPUs (Intel Xeon).", "r²SCAN single point with band energies (5 atoms, 500 k-points, bands at 85 k-points): 7 s on 4 vCPUs (Intel Xeon).", "Together these used 4.5 vCPU-minutes."]}}